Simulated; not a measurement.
{"formula": "GeSi3", "space_group": "P-4m2", "property": "a dopant's or impurity's charge states, levels and formation energy", "of": {"defect": "Ga on Si's site", "site": ["Si", "2g", 0, 0.5, 0.2549]}, "series": ["Guests on Si's site in GeSi3 (P-4m2)", "Ga on Si's site in different crystals"], "results": {"r²SCAN": {"method": {"name": "r²SCAN supercell at one k-point, searched from several starting structures in PBEsol, corrected for its size, and set against HSE06's band edges, with the energies of the states that are stable or nearly so from a larger supercell of 96 atoms at four k-points", "program": "VASP 6.6.1 for the supercells and the alignment of the band edges, and our DFT code for the host's permittivities, gap in HSE06 and competing phases, with our own scripts for the search, the relaxations and the size correction", "known_error": "As it's run here, 23 levels of single acceptors were 0.20 eV from measured ones on average, or 48% of their mean depth, and mostly too deep. It gave no value for 1 more, which may be the harder ones. For impurities of all sorts it missed our pass mark in Ge, since it lacked over a fifth of the levels and it often mistook the change from one guest to another: 29 levels were 24% of the gap off on average, and mostly too high. The tests of the method as it's run here weren't blind: the calculation, and our rules for which values count, were refined after results on those cases had been seen, though nothing was fitted to them. With earlier builds and no larger supercell, a blind test missed our pass mark on 15 acceptors, whose depths were 0.20 eV from measured ones on average (75% of the mean depth), and mostly too large. Formation energies were checked only for 8 interstitial 3d metals in Si, and were 0.43 eV (16%) from measured ones on average, and mostly too low.", "formation_energies": "They are VASP's, all shifted by under 0.01 eV, which is our DFT code's difference from it on single points at a charge of −1, each with its own elements. That is because VASP's PAW files here are lighter."}, "values": {"host_band_gap_in_HSE06_eV": 0.92, "stable_charges": [0, -1], "transition_levels": [{"charges": "0/-1", "rests_on": "a hydrogen-like model with r²SCAN's band mass", "above_valence_band_eV": 0.03, "below_conduction_band_eV": 0.9, "kind": "shallow acceptor"}], "formation_energy_with_fermi_level_at_valence_band_top_eV": {"0": 0.78, "-1": 0.81}, "formation_energy_with_fermi_level_in_mid_gap_eV": 0.34, "growth_for_these_energies": {"favours_the_defect": "most", "chemical_potentials_from_elements_at_0_K_eV": {"Ga": 0.0, "Si": 0.0}, "in_equilibrium_with": ["the phases into which the crystal would decompose, in its place", "elemental Ga", "elemental Si"]}}, "bader_charges": {"method": "Bader's partition of r²SCAN's density in our DFT code, on VASP's structures and spins, in units of e. They are usually much smaller than formal charges.", "doubt": "For this defect, or for many in silicon, our DFT code warned of the partition, or left some electrons in basins without a nucleus. So all these charges may be far off.", "by_the_cell's_charge": {"−1": {"guest": 0.27, "atom_that_it_replaces": 0.17, "nearest_neighbours": [{"element": "Ge", "count": 2, "mean_charge": -0.37, "in_the_perfect_crystal": -0.37}, {"element": "Si", "count": 2, "mean_charge": 0.09, "in_the_perfect_crystal": 0.05}]}}}, "second_code": {"method": "Our DFT code repeated the stable states in r²SCAN as single points on VASP's structures and spins, with its own PAW files and its own energies of the elements. It then searched each for a lower electronic state, with the spin free and the atoms held. The structures, the band edges, any change in a larger supercell and any hydrogen-like estimate are taken from the first calculation, so those aren't checked.", "formation_energy_from_the_elements_in_mid_gap": {"VASP_eV": 0.34, "dft_eV": 0.34, "difference_as_percent": -0.6}, "search_by_charge": {"−1": "It found no state more than 0.05 eV lower."}}}, "HSE06": {"method": {"name": "HSE06 supercell at one k-point, with the atoms relaxed from where r²SCAN left them after a search in PBEsol, and corrected for its size, with r²SCAN's changes of energy in a larger supercell of 96 atoms at four k-points", "program": "Our DFT code, after the semilocal runs in VASP 6.6.1, with our own scripts for the search, the relaxations and the size correction", "known_error": "As it's run here, 22 levels of single acceptors were 0.12 eV from measured ones on average, or 29% of their mean depth. It gave no value for 2 more, which may be the harder ones. For impurities of all sorts it missed our pass mark in Ge, since it lacked over a fifth of the levels and it often mistook the change from one guest to another: 30 levels were 24% of the gap off on average, and mostly too high. The tests of the method as it's run here weren't blind: the calculation, and our rules for which values count, were refined after results on those cases had been seen, though nothing was fitted to them."}, "values": {"host_band_gap_eV": 0.91, "stable_charges": [0, -1], "transition_levels": [{"charges": "0/-1", "above_valence_band_eV": 0.22, "below_conduction_band_eV": 0.7, "doubt": "Its hole may be widely spread, which in so small a cell makes it too deep"}]}}, "DD-RSH-CAM": {"method": {"name": "DD-RSH-CAM supercell at one k-point, with the atoms relaxed from where r²SCAN left them after a search in PBEsol, and corrected for its size, with r²SCAN's changes of energy in a larger supercell of 96 atoms at four k-points", "program": "Our DFT code, after the semilocal runs in VASP 6.6.1, with our own scripts for the search, the relaxations and the size correction", "known_error": "As it's run here, 20 levels of single acceptors were 0.53 eV from measured ones on average, or 122% of their mean depth, and mostly too deep. We count that as a miss. It gave no value for 4 more, which may be the harder ones. For impurities of all sorts it missed our pass mark in Ge, since it lacked over a fifth of the levels and it often mistook the change from one guest to another: 30 levels were 23% of the gap off on average, and mostly too high. The tests of the method as it's run here weren't blind: the calculation, and our rules for which values count, were refined after results on those cases had been seen, though nothing was fitted to them."}, "values": {"host_band_gap_eV": 0.86, "stable_charges": [0, -1], "transition_levels": [{"charges": "0/-1", "above_valence_band_eV": 0.26, "below_conduction_band_eV": 0.6, "doubt": "Its hole may be widely spread, which in so small a cell makes it too deep"}]}}}, "agreement": "The functionals r²SCAN, HSE06 and DD-RSH-CAM agree that this defect can turn negative (an acceptor level), and that it is stable at a charge of 0 and −1. A level counts here however deep it is, and needn't dope the crystal. The one level that can be compared is (0/−1): r²SCAN, HSE06 and DD-RSH-CAM put it 3%, 24% and 30% of the way up their gaps, and differ by 27% of the gap. In r²SCAN it is taken as shallow, with a hydrogen-like model's depth. These results aren't independent: the hybrids start from r²SCAN's structures and spins, or from each other's, and try no other charge, and r²SCAN takes HSE06's band edges.", "formation_energy_from_the_elements_in_mid_gap": {"about": "The guest comes from its element at 0 K, and any atom that it replaces returns to its own, so no compound limits their chemical potentials. The Fermi level is in the middle of HSE06's gap, and each method has its own lowest charge there. The elements have r²SCAN's structures and magnetic orders in each method, but for weak moments and moves worth under 0.05 eV, and any change that r²SCAN found in a larger supercell is added in each. Unless it's noted otherwise, the r²SCAN and rev-vdW-DF2 values are VASP's, shifted by our DFT code's difference from it on single points in r²SCAN. The HSE06 value comes from the same code and supercells as its levels, with no dispersion forces. The rev-vdW-DF2 value comes from single points in VASP on r²SCAN's structures and spins, at each charge within 0.5 eV of the lowest in r²SCAN. HSE06's and rev-vdW-DF2's formation energies haven't been checked against measurements.", "r²SCAN": {"program": "VASP, shifted towards our DFT code", "charge": -1, "energy_eV": 0.34}, "HSE06": {"program": "our DFT code", "charge": -1, "energy_eV": 0.4, "by_charge_with_fermi_level_at_valence_band_top_eV": {"0": 0.64, "−1": 0.85}}, "rev-vdW-DF2": {"program": "VASP, shifted towards our DFT code", "charge": -1, "energy_eV": 0.37}, "agreement": {"on_the_sign": "they agree", "spread_eV": 0.06, "spread_as_percent_of_the_mean_size": 16}}, "explaining_quantities": {"about": "These are for the first supercell, and the charges that came out stable, except those whose energy is only an estimate. Each functional relaxes from the last one's structure, and stops once it's predicted to gain under 8 meV more (16 in r²SCAN, after its first step), so distances may be a few hundredths of an Å off its own minimum, or still the last one's. One k-point can split bonds that should be equal, by as much as 6% for a soft centre in a narrow gap, and so a splitting of that size doesn't show a real distortion. A guest's move off its site may be false too. Orbitals are Kohn–Sham ones at the supercell's one k-point, which misses the band edges, and count from that functional's own valence-band top with no correction for the cell's charge, so they aren't transition levels. The nearest atoms needn't all be bonded.", "host_band_edges_on_r²SCAN's_structure_with_the_mean_potentials_aligned": {"r²SCAN": {"valence_band_top_eV": 0.0, "conduction_band_bottom_eV": 0.57}, "HSE06": {"valence_band_top_eV": -0.23, "conduction_band_bottom_eV": 0.69}}, "host_static_permittivity_in_r²SCAN_principal_values": [12.4, 12.4, 12.4], "r²SCAN": {"moments_and_shares": "within VASP's atomic spheres", "nearest_atoms_of_the_replaced_atom_Å": {"Si": [2.36, 2.36], "Ge": [2.39, 2.39]}, "by_charge": {"-1": {"no_atom_moved_in_this_functional": true, "nearest_atoms_Å": {"Si": [2.4, 2.4], "Ge": [2.41, 2.41]}, "guest_off_its_site_Å": 0.01, "largest_move_of_a_host_atom_Å": 0.04, "the_cell's_moment_μB": 0, "highest_filled_orbital": {"eV": -0.03, "percent_on_the_guest": 7}, "lowest_empty_orbital": {"eV": 1.2, "percent_on_the_guest": 1}}}}, "HSE06": {"moments_and_shares": "Hirshfeld's and Voronoi's, in our DFT code", "nearest_atoms_of_the_replaced_atom_Å": {"Si": [2.36, 2.36], "Ge": [2.39, 2.39]}, "by_charge": {"0": {"nearest_atoms_Å": {"Si": [2.38, 2.38], "Ge": [2.46, 2.46]}, "guest_off_its_site_Å": 0.04, "largest_move_of_a_host_atom_Å": 0.06, "the_cell's_moment_μB": 1, "moment_on_the_guest_μB": 0.07, "highest_filled_orbital": {"eV": -0.08, "percent_on_the_guest": 5}, "lowest_empty_orbital": {"eV": 0.31, "percent_on_the_guest": 7}}, "-1": {"no_atom_moved_in_this_functional": true, "nearest_atoms_Å": {"Si": [2.4, 2.4], "Ge": [2.41, 2.41]}, "guest_off_its_site_Å": 0.01, "largest_move_of_a_host_atom_Å": 0.04, "the_cell's_moment_μB": 0, "highest_filled_orbital": {"eV": -0.07, "percent_on_the_guest": 5}, "lowest_empty_orbital": {"eV": 1.57, "percent_on_the_guest": 1}}}}, "DD-RSH-CAM": {"moments_and_shares": "Hirshfeld's and Voronoi's, in our DFT code", "nearest_atoms_of_the_replaced_atom_Å": {"Si": [2.36, 2.36], "Ge": [2.39, 2.39]}, "by_charge": {"0": {"nearest_atoms_Å": {"Si": [2.39, 2.39], "Ge": [2.47, 2.47]}, "guest_off_its_site_Å": 0.04, "largest_move_of_a_host_atom_Å": 0.06, "the_cell's_moment_μB": 1, "moment_on_the_guest_μB": 0.07, "highest_filled_orbital": {"eV": -0.07, "percent_on_the_guest": 5}, "lowest_empty_orbital": {"eV": 0.38, "percent_on_the_guest": 7}}, "-1": {"nearest_atoms_Å": {"Si": [2.4, 2.4], "Ge": [2.43, 2.43]}, "guest_off_its_site_Å": 0.01, "largest_move_of_a_host_atom_Å": 0.05, "the_cell's_moment_μB": 0, "highest_filled_orbital": {"eV": -0.05, "percent_on_the_guest": 6}, "lowest_empty_orbital": {"eV": 1.48, "percent_on_the_guest": 1}}}}}, "structure": {"host": {"relaxed_in": "r²SCAN", "relaxed_by": "our DFT code", "cell": {"a": 3.886, "c": 5.493}, "sites": [["Ge", "1a", 0, 0, 0], ["Si", "1c", 0.5, 0.5, 0.5], ["Si", "2g", 0, 0.5, 0.2549]], "starting_structure": "an ordered model of a disordered alloy, made by putting other elements into a structure from the Materials Project or the Crystallography Open Database and relaxing it with the learned potential PET-OMat"}, "defect_in_r²SCAN": {"supercell_vectors_Å": [[-3.886, -7.771, -5.493], [3.886, -7.771, 5.493], [-7.771, 3.886, 5.493]], "the_16_nearest_atoms_from_the_guest_by_charge_Å": {"-1": [["Si", 1.97, 0.01, 1.36], ["Si", -1.98, 0.0, 1.36], ["Ge", 0.0, -1.95, -1.43], ["Ge", 0.0, 1.95, -1.42], ["Si", -1.96, -1.94, 2.68], ["Si", 1.97, -1.93, 2.68], ["Si", -1.97, 1.94, 2.68], ["Si", 1.97, 1.94, 2.68], ["Si", 0.02, -3.87, -0.03], ["Si", -0.01, 3.88, -0.03], ["Si", -3.89, -0.01, -0.01], ["Si", 3.9, 0.01, 0.02], ["Si", -1.93, 1.96, -2.83], ["Si", 1.93, -1.96, -2.82], ["Si", 1.94, 1.96, -2.83], ["Si", -1.93, -1.97, -2.83]]}}}, "notes": {"on all the methods": ["Charges from +1 to −1 were calculated, in a supercell of 48 atoms whose images lie 10.3 Å apart. There, at one mean-value k-point, away from Γ, VASP relaxed 21 defect structures with PBEsol, and then, with r²SCAN, the best at each charge that the defect held. A relaxation stops, often at its first step in the second functional, once it is predicted to gain under 4 meV more in the first or 8 meV in the second (16 after its first step), and that gain is counted. One that runs out of steps may have up to 50 meV left. The size correction (after Kumagai and Oba) uses a static permittivity of 12.4. Of the structures in PBEsol, 4 began from random distortions on the reported site, at a charge of −1. Where PBEsol left other forms near the best there, the lowest few were relaxed in r²SCAN too. That stage found no clearly lower state that is counted. Each of two sites of Si had its own search through the charges. The numbers here are for the site Si2, on which the defect costs least in r²SCAN, to within 0.05 eV, at a charge of −1.", "The levels on the other site are only for information, and are from r²SCAN's energies in the first supercell, counted from HSE06's valence-band top. On Si1 it costs 0.11 eV more in mid-gap, and has (0/−1) shallow, about 0.027 eV from the valence-band top by a hydrogen-like model.", "Only the nearest neighbours are listed, so longer bonds may be left out.", "An element's sites are numbered in the order in which the structure lists them.", "Every value leaves out spin–orbit coupling, which in r²SCAN narrows the host's gap by 0.04 eV (7%).", "The host was relaxed with its symmetry kept. On a coarser k-mesh that both codes took, VASP's gap with the supercell's PAW files differs from our DFT code's in HSE06 by +0.010 eV (+1.1%), and in DD-RSH-CAM by +0.031 eV (+3.5%).", "DD-RSH-CAM's share of exact exchange comes from the electronic permittivity in r²SCAN, and wasn't made self-consistent. Fitted to the screening in the random-phase approximation on r²SCAN's bands, its inverse range is 1.23 Å⁻¹.", "The search can still miss a lower structure. In 91 settled defects of a random sample, twelve further random starting structures at each charge that they held lowered the least energy at some Fermi level by over 0.1 eV in 11, in r²SCAN's first supercell. The median of those falls was 0.4 eV (17% of the gap), and the largest 1.9 eV. Counting unstable charges too, 27 of 424 states fell by over 0.1 eV. This record's values include no such further random structures.", "To scale any error here, 0.1 eV is 11% of this crystal's gap in HSE06. The tests and other runs of ours that the methods' notes cite mostly used earlier builds of the programs."], "on r²SCAN": ["Aligned by the mean electrostatic potential, HSE06's valence-band top lies 0.23 eV below r²SCAN's, and its conduction-band bottom 0.12 eV above r²SCAN's, whose gap is 0.57 eV with the supercell's settings. Unless it is said below, a deep level stays put while those edges move, so its depth changes by that edge's shift.", "With r²SCAN, VASP also relaxed the states that are stable or nearly so in a larger supercell, of 96 atoms whose images lie 13.5 Å apart, and corrected them likewise. That changed their energies by −0.02 eV at −1. In that cell they and the perfect crystal were last relaxed with four k-points in place of one, which by itself changed their energies by up to 0.01 eV. The results include those changes, while the structures are the first cell's. Any other charge takes the change of the nearest one that was repeated. Counting from the valence-band top, the first cell alone gave (0/−1) shallow, about 0.027 eV from the valence-band top by a hydrogen-like model.", "The level (0/−1) is shallow: no deeper state of its hole was found by a search that began in PBEsol, and a hydrogen-like model with a calculated band mass of 0.31 free-electron masses binds it by roughly 0.027 eV.", "At a charge of −1, it has 2 Si at 2.40 Å and 2 Ge at 2.41 Å, where Si had 2 Si at 2.36 Å and 2 Ge at 2.39 Å.", "These energies put the crystal 8 meV per atom above its competing phases of other formulas, which is within the functional's error, so it is taken as level with them, which narrows the chemical potentials' range or fixes them.", "With the Fermi level less than 0.12 eV below the conduction-band bottom its energy is below zero, so it would form until it had pushed the Fermi level back.", "The chemical potentials rest on energies at 0 K in r²SCAN, by our DFT code, of the elements, the host and any competing phases, each relaxed within its symmetry and searched for lower magnetic states in small cells. Those phases were picked from lists of known and predicted crystals by earlier calculations and learned potentials' estimates, so one may have been missed. Unmeasured cells that seem to be only the host with a little of the guest weren't counted."], "on HSE06": ["Our DFT code then relaxed the perfect cell and two of the defect's structures in HSE06, on the same lattice. The perfect cell's atoms hardly moved. The valence-band top and the gap of 0.91 eV are HSE06's by our DFT code for the crystal's own cell, whose atoms were relaxed likewise, but on a k-mesh and with its symmetry kept. That narrowed the gap by 0.01 eV.", "A carrier is widely spread in the hybrid. In so small a cell such a hole's exchange with itself and the size correction tend to make its level too deep, and it may really be shallow.", "At each structure's end our DFT code searched for a lower electronic state, with the net spin free. The atoms were held in that search, so it can miss a state that is lower only once they have moved. For the states that count it found none more than 0.03 eV lower.", "With r²SCAN, VASP also relaxed the states that are stable or nearly so in a larger supercell, of 96 atoms whose images lie 13.5 Å apart, and corrected them likewise. That changed their energies by −0.02 eV at −1. In that cell they and the perfect crystal were last relaxed with four k-points in place of one, which by itself changed their energies by up to 0.01 eV. HSE06 wasn't run in that cell, and its energies at those charges are given the same changes. Any other charge takes the change of the nearest one that was repeated.", "As the Fermi level rises through the gap, the defect's charge goes from 0 to −1. (0/−1) lies 0.22 eV above the valence-band top and 0.70 eV below the conduction-band bottom. No positive state was found to be stable in the gap.", "Counting from the valence-band top, the study from r²SCAN's energies, in HSE06's gap of 0.92 eV on r²SCAN's structure, has (0/−1) shallow, about 0.027 eV from the valence-band top by a hydrogen-like model.", "At a charge of −1, it has 2 Si at 2.40 Å and 2 Ge at 2.41 Å, where Si had 2 Si at 2.36 Å and 2 Ge at 2.39 Å. At a charge of 0, with one unpaired electron and 42% of the atoms' spin on four Ge, one Ga and two Si, it has 2 Si at 2.38 Å and 2 Ge at 2.46 Å, where Si had 2 Si at 2.36 Å and 2 Ge at 2.39 Å.", "The defect's own relaxation in HSE06 gained 0.01 eV at 0 and 0.00 eV at −1. At a charge of 0 a carrier has a wide orbital, which in so small a cell gains up to 0.13 eV too much by exchange with itself, so it may be bound that much less.", "The following capture's numbers are only for information, and aren't settled, since a carrier has a wide orbital, which so small a cell confines. At a charge of 0 the defect can capture an electron from the conduction-band bottom, which frees 0.70 eV. The atoms then move, by 0.7 amu^½ Å in mass-weighted distance, and give 0.07 eV to phonons, so the emission peaks at 0.62 eV. They relax too little within the cell for the phonons' energy to be told from noise, but by a classical estimate the band is 0.14 eV wide at half its height at 300 K. As it came, that energy is 45 meV, for a Huang–Rhys factor of 1.6, which is only for information. The two states' parabolas cross 1.3 eV up, which is the classical barrier to capture without light. Any error in HSE06's gap passes into these energies."], "on DD-RSH-CAM": ["Our DFT code then relaxed the perfect cell and two of the defect's structures in DD-RSH-CAM, on the same lattice. The perfect cell's atoms hardly moved. The valence-band top and the gap of 0.86 eV are DD-RSH-CAM's by our DFT code for the crystal's own cell, whose atoms were relaxed likewise, but on a k-mesh and with its symmetry kept. That narrowed the gap by 0.03 eV. DD-RSH-CAM's share of exact exchange falls from 100% at short range to 8% at long range, which is the inverse of the crystal's electronic permittivity, and is half way between at 0.4 Å.", "A carrier is widely spread in the hybrid. In so small a cell such a hole's exchange with itself and the size correction tend to make its level too deep, and it may really be shallow.", "At each structure's end our DFT code searched for a lower electronic state, with the net spin free. The atoms were held in that search, so it can miss a state that is lower only once they have moved. For the states that count it found none more than 0.03 eV lower.", "With r²SCAN, VASP also relaxed the states that are stable or nearly so in a larger supercell, of 96 atoms whose images lie 13.5 Å apart, and corrected them likewise. That changed their energies by −0.02 eV at −1. In that cell they and the perfect crystal were last relaxed with four k-points in place of one, which by itself changed their energies by up to 0.01 eV. DD-RSH-CAM wasn't run in that cell, and its energies at those charges are given the same changes. Any other charge takes the change of the nearest one that was repeated.", "As the Fermi level rises through the gap, the defect's charge goes from 0 to −1. (0/−1) lies 0.26 eV above the valence-band top and 0.60 eV below the conduction-band bottom. No positive state was found to be stable in the gap.", "Counting from the valence-band top, the study from r²SCAN's energies, in HSE06's gap of 0.9 eV, has (0/−1) shallow, about 0.027 eV from the valence-band top by a hydrogen-like model.", "At a charge of −1, it has 2 Si at 2.40 Å and 2 Ge at 2.43 Å, where Si had 2 Si at 2.36 Å and 2 Ge at 2.39 Å. At a charge of 0, with one unpaired electron and 42% of the atoms' spin on four Ge, one Ga and two Si, it has 2 Si at 2.39 Å and 2 Ge at 2.47 Å, where Si had 2 Si at 2.36 Å and 2 Ge at 2.39 Å.", "The defect's own relaxation in DD-RSH-CAM gained 0.01 eV at 0 and 0.00 eV at −1. At a charge of 0 a carrier has a wide orbital, which in so small a cell gains up to 0.16 eV too much by exchange with itself, so it may be bound that much less.", "The following capture's numbers are only for information, and aren't settled, since a carrier has a wide orbital, which so small a cell confines. At a charge of 0 the defect can capture an electron from the conduction-band bottom, which frees 0.60 eV. The atoms then move, by 0.7 amu^½ Å in mass-weighted distance, and give 0.07 eV to phonons, so the emission peaks at 0.53 eV. They relax too little within the cell for the phonons' energy to be told from noise, but by a classical estimate the band is 0.14 eV wide at half its height at 300 K. As it came, that energy is 45 meV, for a Huang–Rhys factor of 1.5, which is only for information. The two states' parabolas cross 1.0 eV up, which is the classical barrier to capture without light. Any error in DD-RSH-CAM's gap passes into these energies."]}, "run_times": ["HSE06 single point, with a search for lower states, in our DFT code, 2 runs (48 atoms): 46 to 114 s each on 8 vCPUs (AMD EPYC, Intel Xeon).", "HSE06 relaxation, with a search for lower states, in our DFT code, 3 runs (48 atoms): 33 to 210 s each on 8 vCPUs (AMD EPYC).", "HSE06 band edges of the host in our DFT code (4 atoms): 4 s on 16 vCPUs (AMD EPYC).", "HSE06 relaxation of the host's own cell in our DFT code (4 atoms): 11 s on 8 vCPUs (Intel Xeon).", "HSE06 band edges of the host in our DFT code (4 atoms): 14 s on 8 vCPUs (Intel Xeon).", "DD-RSH-CAM single point, with a search for lower states, in our DFT code, 2 runs (48 atoms): 52 to 114 s each on 8 vCPUs (AMD EPYC, Intel Xeon).", "DD-RSH-CAM relaxation, with a search for lower states, in our DFT code, 3 runs (48 atoms): 73 to 291 s each on 8 vCPUs (AMD EPYC).", "DD-RSH-CAM band edges of the host in our DFT code (4 atoms): 4 s on 16 vCPUs (AMD EPYC).", "DD-RSH-CAM relaxation of the host's own cell in our DFT code (4 atoms): 11 s on 8 vCPUs (AMD EPYC).", "DD-RSH-CAM band edges of the host in our DFT code (4 atoms): 12 s on 8 vCPUs (Intel Xeon).", "HSE06 single point of a reference in our DFT code, 2 runs (2 to 4 atoms): 7 to 23 s each on 8 vCPUs (AMD EPYC).", "r²SCAN single point, with a search for lower states, in our DFT code, 2 runs (48 atoms): 22 to 31 s each on 8 vCPUs (AMD EPYC).", "r²SCAN single point of a reference in our DFT code, 2 runs (2 to 4 atoms): 2 to 6 s each on 8 vCPUs (AMD EPYC)."]}